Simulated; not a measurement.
{"formula": "C14H14CdN6O3S2", "space_group": "C2/c", "property": "spin–orbit splittings at the band edges", "method": {"name": "r²SCAN with spin–orbit coupling", "program": "dft", "known_error": "In our tests on 11 semiconductors with no atom heavier than tellurium, r²SCAN's split-off energies were typically 5% under the measured ones (in Carrier and Wei, arXiv:cond-mat/0403409), while its gaps are usually too narrow, and its spin splittings have had only one test against measurement (Sakano et al., arXiv:1205.3005)."}, "notes": ["The bands, and so the gap, were made self-consistent with spin–orbit coupling, with no atom moved.", "The crystal has an inversion, which with time reversal keeps every level twofold, so no band's spins are split.", "Coordinates of k are in the reciprocal axes of the conventional cell.", "The remaining notes are on the crystal's structure and ground state.", "The gap in r²SCAN+rVV10 is typically 20 to 30% too narrow, by our tests."], "structure": {"cell": {"a": 23.991, "b": 9.787, "c": 7.382, "beta": 94.31}, "sites": [["Cd", "4c", 0.25, 0.25, 0], ["C", "8f", 0.0548, 0.1322, 0.3857], ["C", "8f", 0.0738, 0.3736, 0.3104], ["C", "8f", 0.0898, 0.2371, 0.3022], ["C", "8f", 0.1064, 0.4725, 0.236], ["C", "8f", 0.1382, 0.2061, 0.2181], ["C", "8f", 0.154, 0.4327, 0.1554], ["C", "8f", 0.2156, 0.0742, 0.6163], ["O", "4e", 0, 0.6496, 0.25], ["O", "8f", 0.0142, 0.1692, 0.4693], ["N", "8f", 0.0673, 0, 0.3702], ["N", "8f", 0.1696, 0.3015, 0.1461], ["N", "8f", 0.2398, 0.0204, 0.0642], ["H", "8f", 0.0062, 0.2901, 0.6488], ["H", "8f", 0.0363, 0.4018, 0.3745], ["H", "8f", 0.0409, 0.0679, 0.9252], ["H", "8f", 0.094, 0.4213, 0.74], ["H", "8f", 0.0985, 0.0351, 0.7982], ["H", "8f", 0.1534, 0.1023, 0.2086], ["H", "8f", 0.181, 0.4939, 0.5956], ["S", "8f", 0.1809, 0.204, 0.6897]], "relaxed_in": "r²SCAN+rVV10", "starting_structure": "a measured one from the Crystallography Open Database"}, "values": {"r²SCAN_gap_without_the_coupling_eV": 3.16, "r²SCAN_gap_with_the_coupling_eV": 3.15, "valence_top_at": "near k = (0.17, 0, −0.37)", "conduction_bottom_at": "near k = (0.67, 0, −0.37)", "valence_spin_splitting_meV": 0, "valence_spin_splitting_coefficient_α_eV_Å": 0, "conduction_spin_splitting_meV": 0, "conduction_spin_splitting_coefficient_α_eV_Å": 0}, "ground_state": {"method": "r²SCAN+rVV10", "program": "dft", "energy_above_hull_meV_per_atom": 192, "magnetic_order": "none"}, "notes_on_the_results": {"notes": ["Without the coupling, neither edge is a threefold level that lies clear of the other bands, so no split-off energy is given.", "The remaining notes are on the crystal's structure and ground state.", "Its volume ends 5% smaller than in the measured structure from which it began. The calculation leaves out thermal and zero-point expansion."]}, "run_times": {"this_property": ["r²SCAN single point, 2 runs (80 atoms): 8 s (15 k-points) and 18 s (48 k-points) on 16 vCPUs (AMD EPYC).", "r²SCAN single point with band energies, 3 runs (80 atoms, 15 k-points): from 16 s (bands at 23 k-points) to 36 s (bands at 59 k-points) on 16 vCPUs (AMD EPYC), summing to 72 s.", "r²SCAN+SOC single point with band energies (80 atoms, 15 k-points, with a search for the band edges over many further k-points): 53 s on 16 vCPUs (AMD EPYC).", "Together these used 40 vCPU-minutes."]}}